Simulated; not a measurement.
{"formula": "MgIn2GaSn2", "space_group": "Ibam", "property": "electric field gradients and quadrupole couplings", "method": {"name": "r²SCAN", "program": "dft", "known_error": "In our tests on 74 crystals, 83 quadrupole couplings of various elements lay typically 10% from the measured ones, and within 25% four times in five, though small ones can be far off."}, "notes": ["The gradients are for atoms at rest. Vzz is the tensor's principal value of largest size. A coupling is the size of eQVzz/h, for the isotope's tabulated quadrupole moment Q (Stone, IAEA, INDC(NDS)-0833, 2021).", "Spin–orbit coupling is left out, which can move the gradients at and beside In and Sn. In our tests it moved some heavy elements' by next to nothing, and Bi's in Bi₂Se₃ by over half.", "The remaining notes are on the crystal's structure and ground state.", "r²SCAN puts grey tin, the reference for Sn, about 0.1 eV per atom too far below white tin, the metal (against the real difference in Mehl et al., arXiv:2010.07168). So a metal's formation energy can be about 0.1 eV too high for each Sn atom, as our fit to measured intermetallics also finds, with a wide scatter. That changes its energy above the hull only where elemental Sn is a competing phase."], "caution": "Some of these results are doubtful; see the notes after them.", "structure": {"cell": {"a": 6.391, "b": 14.441, "c": 6.588}, "sites": [["Mg", "4a", 0, 0, 0.25], ["In", "8j", 0.237, 0.1653, 0], ["Ga", "4b", 0.5, 0, 0.25], ["Sn", "8j", 0.2306, 0.3718, 0]], "relaxed_in": "r²SCAN", "starting_structure": "a calculated one from the Alexandria database"}, "values": {"sites": {"Mg": {"Vzz_1e21_V_per_m2": -0.22, "asymmetry": 0.74, "isotope": "25Mg", "quadrupole_coupling_size_MHz": 1.05, "highest_NQR_line_MHz": 0.289}, "In": {"Vzz_1e21_V_per_m2": -4.91, "asymmetry": 0.36, "isotope": "115In", "quadrupole_coupling_size_MHz": 91.6, "highest_NQR_line_MHz": 15.1}, "Ga": {"Vzz_1e21_V_per_m2": -1.48, "asymmetry": 0.82, "Vzz_axis": "along a (towards a neighbouring Mg)", "isotope": "69Ga", "quadrupole_coupling_size_MHz": 6.12, "highest_NQR_line_MHz": 3.39}, "Sn": {"Vzz_1e21_V_per_m2": -6.97, "asymmetry": 0.24}}}, "ground_state": {"method": "r²SCAN", "program": "dft", "energy_above_hull_meV_per_atom": 81, "magnetic_order": "none"}, "notes_on_the_results": {"notes": ["At Ga, a coarser mesh of k-points changes the gradient by 6%.", "By Löwdin's projections, Ga's p orbital along the axis of Vzz holds 0.74 electrons, and the two across it 0.60 each on average. These counts move charge from anions to cations, so they compare only between sites with like neighbours, and to about 0.03 electron. In our tests an imbalance of under 0.2 electron followed the gradient poorly.", "At Mg, In and Sn, a coarser mesh of k-points may change the gradient by up to a quarter, or by 0.04 × 10²¹ V/m² where it is small.", "Where the asymmetry is near 1, Vzz's sign and axis say little."]}, "run_times": {"this_property": ["r²SCAN single point with electric field gradients, 2 runs (12 atoms): 8 s (600 k-points) and 12 s (288 k-points) on 16 vCPUs.", "r²SCAN single point (12 atoms, 288 k-points): 8 s on 16 vCPUs (AMD EPYC).", "Together these used 7.5 vCPU-minutes."]}}